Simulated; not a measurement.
{"formula": "V2WMn", "space_group": "F-43m", "property": "plasma frequency and Fermi velocity", "method": {"name": "r²SCAN", "program": "The DFT code and BoltzTraP2 26.3.1", "known_error": "In our tests on 28 metals, its plasma frequencies missed the measured ones by 13% in the median and were mostly too high, most of all in the magnets Fe and FeSn, at 1.7 and 2.6 times the measured."}, "notes": ["BoltzTraP2 interpolated the bands from 145 irreducible k-points. The sums over the Fermi surface are at 300 K, without spin–orbit coupling. The plasma frequency is Drude's, unscreened. All electrons are taken to have one mean free path λ, which isn't calculated. Correlations that make electrons heavier are left out.", "These are the figures of the magnetic order that is given, and can change much with that order.", "The remaining notes are on the crystal's structure and ground state.", "r²SCAN can give a metal moments that are too large, or that the real one lacks, and can choose the wrong order."], "values": {"plasma_frequency_eV": 5.22, "rms_fermi_velocity_1e5_m_per_s": 4.99, "resistivity_times_mean_free_path_1e-16_ohm_m2": 10.4, "spin_polarisation_of_current_percent": -56}, "structure": {"cell": {"a": 5.975}, "sites": [["V", "4a", 0, 0, 0], ["V", "4c", 0.25, 0.25, 0.25], ["W", "4b", 0.5, 0.5, 0.5], ["Mn", "4d", 0.75, 0.75, 0.75]], "relaxed_in": "r²SCAN", "starting_structure": "a calculated one from the Open Quantum Materials Database"}, "ground_state": {"method": "r²SCAN", "program": "dft", "energy_above_hull_meV_per_atom": 119, "magnetic_order": "ferrimagnetic"}, "notes_on_the_results": {"notes": ["The mean plasma frequency is 2.44 eV for the majority spin and 4.61 eV for the minority spin, which add in squares. In these sums the two spins have 0.11 and 0.44 states per eV and atom, with root-mean-square velocities of 5.20 and 4.94 × 10⁵ m/s. With one relaxation time, the current's spin polarisation is 56%, in favour of the minority spin.", "The remaining notes are on the crystal's structure and ground state.", "Another structure of this formula, one built by analogy with a form of V₂CrMn, in space group Fm-3m, lies 46 meV per atom below the crystal."]}, "run_times": {"this_property": ["r²SCAN single point with band energies, 3 runs (4 atoms, 16×16×16 k-mesh, spin-polarised): from 35 s (bands at 145 k-points) to 68 s (bands at 320 k-points) on 4 vCPUs (Intel Xeon), summing to 2.4 min.", "BoltzTraP2, band interpolation and Boltzmann transport, 2 runs (4 atoms, 9 bands): 14 s (56 irreducible k-points) and 14 s (145 irreducible k-points) on 4 vCPUs (AMD EPYC).", "Together these used 12 vCPU-minutes."]}}